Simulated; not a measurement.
{"formula": "Ca6CuSb2", "space_group": "P-62m", "property": "a calculation that gave no result", "of": {"calculation": "a search for hops corrected by DFT", "settings": {"ion": "Ca", "by": "interstitial", "directions": 1}}, "method": {"name": "a search for hops corrected by DFT, for the crystal as relaxed in r²SCAN+rVV10", "program": "UPET 0.3.1, and the DFT code"}, "structure": {"cell": {"a": 8.281, "c": 4.541}, "sites": [["Ca", "3f", 0.4116, 0, 0], ["Ca", "3g", 0.7536, 0, 0.5], ["Cu", "1a", 0, 0, 0], ["Sb", "2d", "1/3", "2/3", 0.5]], "relaxed_in": "r²SCAN+rVV10", "starting_structure": "a calculated one from the Alexandria database"}, "ground_state": {"method": "r²SCAN+rVV10", "program": "dft", "energy_above_hull_meV_per_atom": 48, "magnetic_order": "none"}, "notes_on_the_results": {"notes": ["No barrier is given for interstitial Ca, since one candidate hop's saddle wasn't reached or wasn't sought, and the learned potential's rough energy halfway along it, 0.04 eV in this supercell, leaves open that this hop gives a lower path, once 0.22 eV is allowed for that energy's error. The search ran in the learned potential PET-MAD, in a supercell of 54 atoms that repeats every 12.3 Å, with the crystal's lattice held. The interstitial is neutral, since the crystal is a metal. As the potential relaxes it in this supercell, without DFT, the interstitial can rest in several forms. Form A is a pair of Ca atoms 3.06 Å apart that share one Ca1 site. Form B, which is 0.02 eV higher, is at (0.33, 0.67, 0.00), with 2 Sb at 2.91 Å and 9 Ca at 3.29 to 3.77 Å. Form C, which is 0.03 eV higher, is at (0.23, 0.34, 0.00), with 1 Cu at 2.83 Å, 4 Ca at 3.10 to 3.17 Å and 2 Sb at 3.16 Å. Form D, which is 0.12 eV higher, is at (0.00, 0.64, 0.00), with 3 Ca at 2.80 to 3.04 Å and 1 Cu at 2.84 Å. In r²SCAN+rVV10, form C is the lowest, and form A is 0.02 eV higher, form D is 0.03 eV higher and form B is 0.37 eV higher. Energies are counted from the interstitial's lowest form, and the potential's values, in the same supercell, are in brackets. Those values, all of the potential's other figures below and the lengths of the hops come from structures that the potential relaxed and DFT didn't. The potential's figures are counted from its own lowest form, which it puts 0.03 eV below the one that is lowest in r²SCAN+rVV10. The interstitial's hops calculated in r²SCAN+rVV10 are one from form C to form A, in which 2 atoms move together, by 1.75 and 1.28 Å, with its saddle at 0.05 eV (0.08); one from form C to form C, in which 2 atoms move together, by 2.46 and 2.42 Å, at 0.09 eV (0.13). The potential's own energies, on structures that it relaxed and DFT didn't, give 0.13 eV in this supercell. Taken as they stand, DFT's give a path along c at 0.09 eV. That figure is at best an upper limit, and doesn't count as a value. In the supercell the potential has 0.25 eV for the saddle that limits its own easiest path, and on the same structures, with no atom moved, a second potential, PET-OMat, has 0.33 eV."]}, "run_times": {"this_calculation": ["The learned potential PET-MAD, relaxations and nudged elastic bands for an interstitial's hops, then single points of the smaller cell in PET-OMat (55 atoms, at least 21 paths, minima and saddles relaxed again with 325 atoms): 22 min on 16 vCPUs (AMD EPYC).", "The learned potential PET-MAD, finite-difference Hessian to precondition DFT's steps, 6 runs (55 atoms): 25 to 27 s each on 4 vCPUs (Intel Xeon), summing to 2.6 min.", "r²SCAN+rVV10 single point, 12 runs (55 atoms, 50 k-points): 37 s to 4.4 min each on 16 vCPUs, summing to 27 min.", "Together these used 13 vCPU-hours."]}}